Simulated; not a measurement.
{"subject": "Segregation of Ge to the coincidence interface of Rh(111) with β-Si3N4(0001)", "series": ["Guests at the coincidence interface of Rh(111) with β-Si3N4(0001), in which the guest changes", "Ge at the interfaces of Rh (fcc), in which the other material or the faces that meet changes"], "method": "Plane-wave PAW r²SCAN, at a cutoff of 510 eV, with no spin–orbit coupling, zero-point energy or entropy. The periodic cell has 293 sites and one guest for every 1.56 nm² of the interface, 13.4 Å from its images. Its size is fixed, and its second interface, whose atoms are held, is 10.7 Å away across the Rh. The learned potential PET-MAD proposed forms at the interface from 33 starts. r²SCAN relaxed 7 of those forms, mostly the likeliest to be lowest. The perfect crystal, in a cell of 108 sites, was searched likewise. The starts had the guest both on sites and in holes, and an atom that it replaces goes to the perfect crystal. A guest beside a vacancy wasn't tried, and a large one may lie lower there. Nor was it tried on the sites of the Si3N4 or inside that, where it may lie lower. Relaxations ran to 0.015 eV/Å, looser than the program's default, on 2 k-points with a Gaussian smearing of 0.25 eV. Each energy is a single point on 19 k-points, at a smearing of 0.15 eV, with a search for lower electronic states, extrapolated to no smearing. In those the program solves a few k-points and interpolates to the rest, which isn't its default, and the search's trials take a coarser mesh. The other cells' meshes are about as dense. The other methods are such single points on r²SCAN's lowest structures, scaled to their own volume of Rh: PBEsol (480 eV, lengths × 0.9943) and RPBE (480 eV, lengths × 1.0142). Neighbours are an element's atoms up to 1.25 times as far as its nearest. A segregation energy is a form's energy less that of the guest's lowest form in the perfect crystal, so a negative one means that the interface binds it. Whether the guest would dissolve or precipitate isn't tested.", "known_errors": "In our tests on 6 cases at interfaces, twice the area moved the lowest segregation energy by 0.04 eV on average (8% of the mean size, and at most 0.11 eV), and the change in the work of separation by 0.07 eV on average (8% of the mean size, and at most 0.18 eV). Harder searches on other potentials found a form over 0.05 eV lower, in the bulk or at the interface, in none of 20 random cases, and on the faces in 4 of 20. None of those tests had a compound wire or SiO2. ", "lab_check": "Too few measurements could be compared to pass or fail our segregation energies at interfaces. Against the only one, a loosely measured enthalpy at Al's interface with Al₂O₃, r²SCAN bound the guest too weakly, by 57% of the measured size.", "clean_interface": {"method": "r²SCAN", "surface_cells_of_wire_and_partner": [25, 3], "angle_between_their_shortest_lattice_vectors_deg": 30.0, "wire_strain_percent": 0, "partner_principal_strains_percent": [2.0, 2.0], "wire_thickness_A": 10.7, "partner_thickness_A": 12.0, "wire_atoms_in_a_full_layer": 25, "wire_atoms_added_at_the_interface": 0, "wires_outer_layers": [{"atoms": 25, "spacing_from_the_partners_first_layer_A": 1.95}], "pairs_across_the_interface": {"Rh-N": {"shortest_A": 2.08, "within_2.56_A": {"pairs_per_nm2": 11.5, "mean_A": 2.2}}, "Rh-Si": {"shortest_A": 2.26, "within_3.04_A": {"pairs_per_nm2": 19.2, "mean_A": 2.67}}}, "work_of_separation_J_m2": 2.5, "work_of_parting_one_layer_within_the_wire_J_m2": 3.88, "found_by": "learned potentials' searches over translations and the number of the wire's atoms, with the lowest forms relaxed in r²SCAN. The orientation and termination were chosen, and the interface was kept sharp."}, "in_the_perfect_crystal": [{"form": "in place of Rh", "r²SCAN": {"site_without_the_guest": {"neighbours": "12 Rh at a mean 2.69 Å", "Voronoi_volume_A3": 13.7}, "guest_to_neighbours_A": {"Rh": [2.68, 2.68, 2.68, 2.68, 2.68, 2.68, 2.68, 2.68, 2.68, 2.68, 2.68, 2.69]}, "guest_Voronoi_volume_A3": 13.7, "largest_move_of_the_host_A": 0.01, "guest_Bader_charge_e": 0.46}}], "at_the_interface": [{"form": "in place of Rh, 1.1 Å from the plane", "such_places_per_nm2": 0.64, "r²SCAN": {"site_without_the_guest": {"neighbours": "9 Rh at a mean 2.64 Å and 4 N at a mean 3.22 Å", "Voronoi_volume_A3": 15.1}, "guest_to_neighbours_A": {"Rh": [2.46, 2.46, 2.46, 2.56, 2.56, 2.56, 2.84, 2.84, 2.84], "N": [3.28, 3.28, 3.29, 3.43]}, "guest_Voronoi_volume_A3": 14.7, "largest_move_of_the_host_A": 0.13, "guest_Bader_charge_e": 0.53, "segregation_energy_eV": -0.89}}, {"form": "in place of Rh, 1.0 Å from the plane (the roomiest site)", "such_places_per_nm2": 1.92, "r²SCAN": {"site_without_the_guest": {"neighbours": "9 Rh at a mean 2.67 Å, 2 Si at a mean 3.23 Å and 5 N at a mean 3.43 Å", "Voronoi_volume_A3": 15.2}, "guest_to_neighbours_A": {"Rh": [2.52, 2.54, 2.55, 2.56, 2.6, 2.66, 2.69, 2.74, 2.75], "N": [3.2, 3.28, 3.79, 3.89, 3.97], "Si": [3.25, 3.73]}, "guest_Voronoi_volume_A3": 15.2, "largest_move_of_the_host_A": 0.11, "guest_Bader_charge_e": 0.44, "segregation_energy_eV": -0.51}}, {"form": "in place of Rh, 3.3 Å from the plane", "such_places_per_nm2": 1.92, "r²SCAN": {"site_without_the_guest": {"neighbours": "12 Rh at a mean 2.69 Å", "Voronoi_volume_A3": 13.8}, "guest_to_neighbours_A": {"Rh": [2.6, 2.6, 2.61, 2.61, 2.64, 2.66, 2.67, 2.71, 2.72, 2.73, 2.79, 2.98]}, "guest_Voronoi_volume_A3": 13.7, "largest_move_of_the_host_A": 0.06, "guest_Bader_charge_e": 0.46, "segregation_energy_eV": -0.34}}, {"form": "in place of Rh, 0.9 Å from the plane", "such_places_per_nm2": 1.92, "r²SCAN": {"site_without_the_guest": {"neighbours": "1 N at a mean 2.08 Å and 9 Rh at a mean 2.71 Å", "Voronoi_volume_A3": 14.3}, "guest_to_neighbours_A": {"N": [1.97], "Rh": [2.6, 2.6, 2.65, 2.65, 2.69, 2.89, 2.93, 2.99, 2.99]}, "guest_Voronoi_volume_A3": 14.5, "largest_move_of_the_host_A": 0.17, "guest_Bader_charge_e": 0.75, "segregation_energy_eV": -0.25}}, {"form": "in place of Rh, 0.9 Å from the plane", "such_places_per_nm2": 1.92, "r²SCAN": {"site_without_the_guest": {"neighbours": "1 N at a mean 2.47 Å, 1 Si at a mean 2.49 Å and 9 Rh at a mean 2.71 Å", "Voronoi_volume_A3": 15.0}, "guest_off_that_site_A": 0.38, "guest_to_neighbours_A": {"Rh": [2.52, 2.54, 2.56, 2.57, 2.59, 2.6, 2.6, 2.6, 3.01], "N": [2.88, 3.54], "Si": [2.91]}, "guest_Voronoi_volume_A3": 14.7, "largest_move_of_the_host_A": 0.35, "guest_Bader_charge_e": 0.5, "segregation_energy_eV": -0.23}}, {"form": "in place of Rh, 0.8 Å from the plane", "such_places_per_nm2": 1.92, "r²SCAN": {"site_without_the_guest": {"neighbours": "1 N at a mean 2.11 Å and 9 Rh at a mean 2.72 Å", "Voronoi_volume_A3": 14.3}, "guest_to_neighbours_A": {"N": [2.05], "Rh": [2.47, 2.57, 2.59, 2.6, 2.78, 2.79, 2.88, 2.88, 2.91]}, "guest_Voronoi_volume_A3": 13.9, "largest_move_of_the_host_A": 0.29, "guest_Bader_charge_e": 0.74, "segregation_energy_eV": -0.1}}, {"form": "in place of Rh, 1.0 Å from the plane (the tightest site)", "such_places_per_nm2": 1.92, "r²SCAN": {"site_without_the_guest": {"neighbours": "1 N at a mean 2.08 Å, 1 Si at a mean 2.40 Å and 9 Rh at a mean 2.69 Å", "Voronoi_volume_A3": 12.8}, "guest_to_neighbours_A": {"N": [1.97], "Rh": [2.48, 2.54, 2.55, 2.56, 2.73, 2.79, 2.82, 2.84, 3.08], "Si": [2.6]}, "guest_Voronoi_volume_A3": 12.8, "largest_move_of_the_host_A": 0.16, "guest_Bader_charge_e": 0.77, "segregation_energy_eV": 0.29}}], "lowest_form": {"segregation_energy_eV": {"r²SCAN": -0.89, "PBEsol": -0.92, "RPBE": -0.84}, "agreement": "The methods agree on the sign. In r²SCAN, PBEsol and RPBE the interface binds the guest. They span 0.08 eV, or 9% of the largest."}, "cohesion": {"method": "The cell is parted between its two materials by 13 Å of vacuum, with a dipole correction, and relaxed. The change in the work of separation is the guest's energy on the faces less that in its lowest form at the interface (Rice and Wang's measure), so a positive one strengthens it and a negative one embrittles it. This is ideal brittle parting, with no plasticity, and it matters only as far as the guest gathers there. r²SCAN relaxed 4 of the potential's forms on the faces. The two materials stay joined at the cell's second interface.", "lab_check": "This sort missed its lab check, of the sign of a guest's effect on adhesion. With the guest in the lowest form that counted on either face, r²SCAN (in some cases r²SCAN+rVV10) had the right sign in 12 of 13 cases where it lowers a measured adhesion, and in 6 of 11 where it raises one (3 of 11 before we found values on oxides' faces unsound, and stopped counting them). With the guest kept on the wire's face those were 9 of 13 and 9 of 11. Most of the measurements are loose, and a bare face can be far more reactive than a real one.", "doubts": ["Some of these results are doubtful; see the notes after them."], "with_the_guest_on_the_face_of_the_wire": {"form": "in place of Rh, in the outermost plane of the face of Rh", "r²SCAN": {"site_without_the_guest": {"neighbours": "9 Rh at a mean 2.68 Å"}, "guest_to_neighbours_A": {"Rh": [2.66, 2.67, 2.67, 2.68, 2.69, 2.69, 2.69, 2.7, 2.7]}, "largest_move_of_the_host_A": 0.03, "guest_Bader_charge_e": 0.31, "change_in_work_function_eV": -0.03, "segregation_energy_eV": -0.97}, "change_in_work_of_separation_eV_per_guest": {"r²SCAN": -0.07, "PBEsol": -0.1, "RPBE": -0.04}, "at_this_coverage": {"r²SCAN": {"J_m2": -0.01, "percent_of_the_clean_work": -0.3}}, "agreement": "In r²SCAN and PBEsol it lowers the work of separation of the interface. In RPBE the value is within 0.05 eV of zero. They span 0.06 eV, or 60% of the largest."}, "with_the_guest_on_the_face_of_the_other_material": {"form": "added, 1.0 Å beyond the outermost plane of the face of Si3N4", "r²SCAN": {"guest_to_neighbours_A": {"N": [1.87], "Si": [2.52, 2.7, 3.15]}, "largest_move_of_the_host_A": 0.29, "guest_Bader_charge_e": 0.59, "change_in_work_function_eV": -0.24, "segregation_energy_eV": 0.81}, "change_in_work_of_separation_eV_per_guest": {"r²SCAN": 1.71, "PBEsol": 1.68, "RPBE": 1.53}, "at_this_coverage": {"r²SCAN": {"J_m2": 0.18, "percent_of_the_clean_work": 7.0}}, "agreement": "The methods agree on the sign. In r²SCAN, PBEsol and RPBE it raises the work of this parting, which isn't the easiest. They span 0.18 eV, or 11% of the largest."}, "notes_on_the_results": {"doubts": ["In r²SCAN, on the faces, the cell without the guest is magnetic, which may be an artefact.", "So its faces are metastable, and the value of a guest that disturbs them is unsure by up to about 0.7 eV.", "The bare Si3N4 is rough and soft. "]}}, "structure": {"about": "The lowest form at the interface, relaxed in r²SCAN, in Å, from the guest outwards. The interface is normal to z.", "cell": [[13.437, 0.0, 0.0], [-6.718, 11.637, 0.0], [0.0, 0.0, 22.73]], "atoms": "Ge 0.00 0.00 0.00; Rh -2.42 -0.03 0.40; Rh 1.18 2.12 0.40; Rh 1.24 -2.09 0.40; Rh -0.01 -1.57 -2.02; Rh 1.36 0.78 -2.02; Rh -1.36 0.80 -2.02; Rh 2.81 0.06 0.35; Rh -1.46 2.41 0.35; Rh -1.36 -2.47 0.36; N 2.25 1.12 2.11; N -2.10 1.39 2.11; N -0.16 -2.51 2.11; N 0.00 0.00 3.43; Rh 2.68 -1.53 -1.88; Rh -2.67 -1.56 -1.88; Rh -0.02 3.09 -1.89; Si 1.72 0.21 3.51; Si -1.05 1.39 3.51; Si -0.68 -1.60 3.51; Si 2.83 -2.31 2.20; Si -3.41 -1.30 2.20; Si 0.58 3.61 2.20; Rh 1.35 -0.79 -4.15; Rh -1.37 -0.77 -4.15; Rh 0.01 1.57 -4.15; N 2.39 -1.40 3.61; N 0.01 2.77 3.61; N -2.41 -1.37 3.61; Rh 1.31 -3.85 -2.08; Rh -3.99 0.79 -2.07; Rh 2.68 3.06 -2.08; Rh 4.04 0.76 -2.04; Rh -1.37 -3.87 -2.04; Rh -2.68 3.12 -2.04; Si 3.36 2.47 2.14; Si 0.46 -4.15 2.14; Si -3.83 1.68 2.14; Rh -0.04 -4.71 0.01; Rh 4.10 2.32 0.01; Rh -4.07 2.39 0.01; Rh -0.12 4.73 0.20; Rh 4.16 -2.26 0.20; Rh -4.05 -2.47 0.20; N 2.35 3.94 2.21; N 2.24 -4.01 2.21; N -4.59 0.06 2.21; Rh -5.18 -0.04 0.12; Rh 2.56 4.51 0.12; Rh 2.62 -4.47 0.12; Rh -0.02 -3.10 -4.24; Rh 2.70 1.54 -4.24; Rh -2.69 1.57 -4.24; Rh 5.46 0.03 0.29; Rh -2.71 -4.75 0.28; Rh -2.76 4.72 0.28; N 2.24 1.03 4.98; N -0.23 -2.46 4.98; N -2.02 1.43 4.98; N 4.52 -2.51 2.22; N -4.44 -2.66 2.22; N -0.09 5.18 2.22; Rh 2.71 -3.08 -4.18; Rh -4.03 -0.80 -4.18; Rh 1.32 3.89 -4.18; Rh 4.03 -0.79 -4.19; Rh -2.70 -3.10 -4.19; Rh -1.34 3.89 -4.19; Rh 4.03 -3.83 -2.01; Rh 1.30 5.41 -2.01; Rh -5.34 -1.57 -2.01; Rh 5.41 -1.51 -1.98; Rh -4.01 -3.93 -1.98; Rh -1.41 5.44 -1.98; N 4.28 2.46 3.61; N -0.01 -4.94 3.61; N -4.28 2.47 3.61; Si 2.95 -2.26 5.02; Si 0.48 3.69 5.02; Si -3.44 -1.42 5.02; Rh 0.00 0.00 -6.29; N 0.00 0.00 6.41; Si 3.27 2.47 5.02; Si 0.50 -4.06 5.02; Si -3.77 1.60 5.02; Rh -5.42 3.13 -2.04; Si 1.75 0.19 6.43; Si -0.71 -1.61 6.43; Si -1.04 1.42 6.43; N 2.25 -3.88 4.98; N 2.23 3.89 4.98; N -4.49 -0.01 4.98; Si 3.34 -5.41 2.15; Si 3.01 5.60 2.15; Si -6.36 -0.19 2.15; N -4.42 4.85 2.12; Rh -2.71 -0.04 -6.35; Rh 1.39 -2.32 -6.35; Rh 1.31 2.37 -6.35; Rh 2.71 0.00 -6.41; Rh -1.36 -2.34 -6.41; Rh -1.36 2.35 -6.41; Rh -1.35 -5.42 -4.20; Rh 5.37 1.55 -4.21; Rh -4.03 3.88 -4.21; Rh 1.34 -5.44 -4.21; Rh 4.03 3.89 -4.21; Rh -5.39 1.56 -4.21; Rh -6.68 0.80 -1.99; N 2.47 -1.41 6.45; N -2.46 -1.44 6.45; N -0.02 2.85 6.45; Rh 5.35 -4.61 0.15; Rh -6.68 2.34 0.30; Si 5.64 -2.49 3.51; Rh -4.07 5.45 -1.99; Rh -5.40 4.68 0.30; Rh 6.77 -2.32 0.15; N 4.69 -2.46 5.00; N -4.48 -2.84 5.00; N -0.22 5.30 5.00; Si -4.98 4.05 3.54; N -7.03 1.40 2.12; Rh 5.38 -3.09 -4.21; N 6.64 -1.05 3.58; N 4.31 -5.36 3.58; Rh 0.00 -4.63 -6.38; Rh 4.01 2.33 -6.38; Rh -4.02 2.32 -6.38; Rh 4.02 -5.43 -4.18; Rh 6.73 -0.76 -4.18; Rh 4.04 -2.34 -6.48; Rh 0.01 4.68 -6.48; Rh -4.06 -2.32 -6.48; Si 3.29 -5.31 5.00; Si 2.95 5.50 5.00; Si -6.24 -0.19 5.00; Rh 6.72 -3.88 -2.04; N 4.25 2.45 6.46; N -0.01 -4.91 6.46; N -4.25 2.46 6.46; N 2.26 1.03 7.87; N -0.24 -2.47 7.87; N -2.02 1.44 7.87; N -4.47 4.91 4.99; Rh -2.68 -4.65 -6.36; Rh 5.36 0.01 -6.36; Rh -2.69 4.65 -6.36; Rh 2.71 -4.64 -6.37; Rh -5.38 -0.02 -6.37; Rh 2.67 4.67 -6.37; N 6.72 -3.88 3.44; N -6.72 3.88 3.50; Si -7.44 2.29 3.54; Rh 0.03 -1.56 -8.45; Rh 1.34 0.81 -8.45; Rh -1.37 0.76 -8.45; N -6.95 1.42 4.99; Si 2.95 -2.27 7.89; Si -3.44 -1.42 7.89; Si 0.49 3.69 7.89; Rh -6.72 5.39 -2.04; Rh -8.03 3.13 -2.04; Rh -6.72 3.88 -4.29; Si 6.06 -5.51 3.50; Si 0.49 -4.07 7.92; Si 3.28 2.46 7.91; Si -3.78 1.62 7.92; Si 5.68 -2.46 6.43; N 2.24 -3.88 7.92; Si -4.97 4.07 6.44; N 2.24 3.88 7.92; N -4.48 0.00 7.92; Rh 2.68 -1.57 -8.64; Rh -2.71 -1.53 -8.64; Rh 0.02 3.11 -8.64; Rh -8.08 4.62 0.30; Rh 8.04 -4.70 0.16; N 0.00 0.00 9.32; N 6.70 -1.03 6.45; N 4.26 -5.32 6.45; Rh 1.41 -3.85 -8.51; Rh 2.63 3.15 -8.51; Rh -4.04 0.71 -8.51; Si -0.72 -1.61 9.31; Si 1.75 0.19 9.31; Si -1.04 1.43 9.31; N 4.70 -2.44 7.87; N -4.47 -2.85 7.87; N -0.24 5.30 7.87; Rh 6.71 -2.31 -6.37; Rh 5.36 -4.66 -6.37; Rh -5.34 4.64 -6.42; Rh 6.70 -5.43 -4.21; Rh -6.75 2.31 -6.42; Rh 8.07 -3.11 -4.21; Rh -1.23 -3.88 -8.81; Rh 3.98 0.88 -8.81; Rh -2.75 3.01 -8.81; N 2.47 -1.42 9.32; N -2.47 -1.42 9.32; N -0.01 2.85 9.32; Si 8.46 -3.64 3.50; Si -7.74 5.30 3.54; Si 3.28 -5.29 7.90; Si 2.94 5.49 7.90; Si -6.23 -0.19 7.90; N 6.72 -3.88 6.42; N -6.72 3.88 6.43; Si -7.43 2.27 6.44; Rh 5.29 -1.50 -8.55; Rh -3.95 -3.83 -8.55; Rh -1.35 5.34 -8.55; N -4.46 4.91 7.88; Si 6.01 -5.49 6.43; Rh 4.04 -3.90 -8.77; Rh -5.41 -1.55 -8.77; Rh 1.35 5.46 -8.77; N -8.71 5.38 2.12; Rh -5.36 2.96 -8.52; N -0.03 -4.91 9.36; N 4.27 2.44 9.36; N -4.25 2.48 9.36; N -6.96 1.41 7.88; N 0.00 0.00 -10.70; Si -0.72 -1.63 -10.60; Si 1.77 0.20 -10.60; Si -1.06 1.44 -10.60; Rh -4.01 5.39 -8.69; N 2.46 -1.34 -10.62; N -2.40 -1.45 -10.62; N -0.07 2.81 -10.62; N -0.20 -2.48 10.72; N 2.25 1.07 10.72; N -2.05 1.42 10.72; Rh -9.41 5.39 -1.99; Rh -6.77 0.78 -8.69; N 9.21 -5.23 3.58; Si 5.68 -2.45 9.31; Si 8.46 -3.69 6.43; Rh 8.07 -4.66 -6.37; Si -4.97 4.08 9.32; Rh -8.07 4.70 -6.42; N -8.74 5.31 4.99; Si -7.76 5.30 6.44; Si 2.92 -2.28 10.79; Si -3.44 -1.39 10.79; Si 0.51 3.68 10.79; Rh 6.72 -3.88 -8.49; N 4.25 -5.29 9.35; N 6.72 -1.03 9.35; N -0.26 -4.88 -10.49; N 4.35 2.22 -10.49; N -4.10 2.66 -10.49; Si 0.46 -4.08 10.84; Si 3.30 2.45 10.84; Si -3.77 1.65 10.84; Rh 9.41 -5.44 -4.18; N 2.21 -3.88 10.90; N 2.26 3.86 10.90; N -4.47 0.03 10.90; N 4.67 -2.46 10.73; N -4.47 -2.81 10.73; N -0.21 5.28 10.73; Rh -6.60 5.53 -8.52; Si -7.42 2.27 9.32; N 6.72 -3.88 9.34; N -6.72 3.88 9.34; Si 5.63 -2.48 -10.57; Rh -8.20 3.16 -8.52; Si 6.00 -5.48 9.31; Si -4.92 4.21 -10.53; N 9.19 -5.29 6.45; Si 3.28 -5.25 10.83; N 4.31 -5.21 -10.48; Si 2.91 5.47 10.83; Si -6.19 -0.21 10.83; N 6.76 -1.12 -10.48; N -4.49 5.00 10.73; N -6.87 1.39 10.73; N -8.74 5.32 7.88; Si -7.34 2.16 -10.53; Si 8.46 -3.69 9.31; N 6.72 -3.88 -10.62; N -6.72 3.88 -10.62; Si -7.77 5.29 9.32; Si 6.05 -5.51 -10.57; Rh -9.38 5.48 -8.69; Si 8.47 -3.63 -10.57; N 9.18 -5.30 9.35; Si -7.90 5.28 -10.53; N -8.80 5.26 10.73; N 9.07 -5.29 -10.48"}, "run_times": ["relaxations with the learned potential PET-MAD, which propose the guest's sites, 3 runs (108 to 293 atoms): 126 to 655 s each on 16 vCPUs (AMD EPYC).", "r²SCAN relaxation, 3 runs (108 to 109 atoms): 114 to 351 s each on 8 vCPUs (AMD EPYC, Intel Xeon).", "r²SCAN single point, with a search for lower electronic states, in the DFT code, 3 runs (108 to 293 atoms): 35 to 326 s each on one H200.", "r²SCAN single point, with a search for lower electronic states, in the DFT code (108 atoms): 447 s on 16 vCPUs (Intel Xeon).", "PBEsol stresses of the perfect crystal, for its lattice, in the DFT code (1 atoms): 6 s on 16 vCPUs (AMD EPYC).", "PBEsol single point, with a search for lower electronic states, in the DFT code (108 atoms): 206 s on 16 vCPUs (AMD EPYC 9755).", "PBEsol single point, with a search for lower electronic states, in the DFT code, 3 runs (108 to 294 atoms): 25 to 89 s each on one H100.", "RPBE stresses of the perfect crystal, for its lattice, in the DFT code (1 atoms): 5 s on 16 vCPUs (AMD EPYC).", "RPBE single point, with a search for lower electronic states, in the DFT code (108 atoms): 298 s on 16 vCPUs (AMD EPYC 9755).", "RPBE single point, with a search for lower electronic states, in the DFT code, 3 runs (108 to 293 atoms): 24 to 97 s each on one H200.", "r²SCAN relaxation, 11 runs (293 atoms): 298 to 1,223 s each on 16 vCPUs (AMD EPYC, Intel Xeon).", "r²SCAN single point, with a search for lower electronic states, in the DFT code, 9 runs (293 to 294 atoms): 101 to 343 s each on one H100.", "PBEsol single point, with a search for lower electronic states, in the DFT code (293 atoms): 727 s on 32 vCPUs (AMD EPYC).", "PBEsol single point, with a search for lower electronic states, in the DFT code, 2 runs (293 atoms): 42 to 79 s each on one H200.", "RPBE single point, with a search for lower electronic states, in the DFT code (293 atoms): 1,076 s on 32 vCPUs (AMD EPYC).", "r²SCAN relaxation, 3 runs (294 atoms): 215 to 368 s each on 32 vCPUs (AMD EPYC).", "r²SCAN relaxation (293 atoms): 22 s on one H100.", "RPBE single point, with a search for lower electronic states, in the DFT code, 2 runs (293 to 294 atoms): 93 to 99 s each on one H100."]}